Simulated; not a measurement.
{"formula": "Cr5SnS8", "space_group": "Cm", "property": "magnetic moments under pressure", "method": {"name": "r²SCAN, from cells of slightly less and more volume with the shape and atoms relaxed, at 0 K", "program": "dft", "known_error": "In our tests of r²SCAN on three strongly magnetic metals, the net moment's fall with pressure was within 12% of the measured one in two of them, but three times too small in YFe₂, and in 29 crystals whose d ln m/d ln V was 1 or more, another meta-GGA found no magnetic order in half, and typically differed by a factor of two in the rest."}, "notes": ["r²SCAN can give V, Cr or Mn moments that are too large, or that the real metal lacks, and may then make it far too soft. In one test, on ten metals in which a third or more of the atoms were of those elements and had at least 1 μB, three bulk moduli were 24 to 43% below the measured ones, and the rest within 18%.", "The values leave out spin–orbit coupling.", "The remaining notes are on the crystal's structure and ground state.", "Without a U, r²SCAN can turn an insulating sulfide or selenide with moments into a metal, as r²SCAN did GaV₄S₈ in our tests, though most such metals had no gap in HSE06 either.", "r²SCAN can give a metal moments that are too large, or that the real one lacks, and can choose the wrong order.", "r²SCAN's large moments on Cr made several metals' volumes over 5% too large in our tests."], "caution": "Some of these results are doubtful; see the notes after them.", "structure": {"cell": {"a": 18.052, "b": 3.441, "c": 8.627, "beta": 103.57}, "sites": [["Cr", "2a", 0, 0, 0], ["Cr", "2a", 0.0446, 0, 0.3518], ["Cr", "2a", 0.3469, 0, 0.021], ["Cr", "2a", 0.635, 0, 0.6857], ["Cr", "2a", 0.6843, 0, 0.0437], ["Sn", "2a", 0.8113, 0, 0.5737], ["S", "2a", 0.1044, 0, 0.8625], ["S", "2a", 0.1701, 0, 0.5238], ["S", "2a", 0.2568, 0, 0.1879], ["S", "2a", 0.4308, 0, 0.8433], ["S", "2a", 0.5138, 0, 0.5101], ["S", "2a", 0.5788, 0, 0.1702], ["S", "2a", 0.7713, 0, 0.8582], ["S", "2a", 0.9175, 0, 0.1778]], "relaxed_in": "r²SCAN", "starting_structure": "a calculated one from the Alexandria database"}, "values": {"log_moment_slope_with_log_volume": 0.35, "hydrostatic_bulk_modulus_GPa": 49.5}, "ground_state": {"method": "r²SCAN", "program": "dft", "energy_above_hull_meV_per_atom": 53, "magnetic_order": "antiferromagnetic", "kind_of_order_is_decided_in_this_method": false}, "notes_on_the_results": {"notes": ["With 2% less and more volume (steps of 0.02 in ln V), and the shape and atoms relaxed, in the same magnetic order, the pressure changes by +1.05 and −0.93 GPa, which is a bulk modulus of 49.5 GPa. Each 1% of volume changes a by 0.36%, b by 0.20% and c by 0.49%, and the angles too.", "The integral of the spin density's size, which is 1.20 μB per atom, changes by −0.70% when squeezed and by +0.68% when stretched, so d ln m/d ln V is 0.35.", "A small strain leads to a lower energy, so the structure may be unstable, and these results are for it with its symmetry kept.", "The remaining notes are on the crystal's structure and ground state.", "The magnetic order is undecided, since the lowest states are too close to rank with confidence.", "The ground state's Fermi level lies about 0.7 eV above a gap of about 0.4 eV, with 2 electrons between them for every 28 atoms."]}, "run_times": {"this_property": ["r²SCAN relaxation in a fixed cell, 7 runs (28 atoms, 180 k-points, spin-polarised): from 2.0 min (3 steps) to 4.0 min (6 steps) on 16 vCPUs (AMD EPYC), summing to 20 min."]}}